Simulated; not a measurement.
{"formula": "Ca6IrZn", "space_group": "Amm2", "property": "magnetic ground state among collinear orders", "method": {"name": "r²SCAN", "program": "dft", "known_error": "On metals with no moment on V to Ni or in an f shell in our tests, it told rightly whether a magnet has a net moment or is an antiferromagnet in 4 of 7, gave moments to 7 of 18 that have no magnetic order, and made weak magnets' moments several times too large. Its competing phases and elements may have used any of our builds. Put on one zero, their energies agreed within 0.13 meV per atom in nine of ten, but about one magnetic run in fifty ended in another state."}, "notes": ["The moments are spins alone, and a site's is that within a sphere whose radius is about 0.4 of its atom's shortest bond.", "A label such as Ca2 counts that element's sites, in the structure's order.", "The values with spin–orbit coupling rest on a further run, with no atom moved and the spins started along c. All the others leave it out.", "The polarisation is averaged over about 0.1 eV.", "This is the lowest state found from seven collinear starts."], "caution": "Some of these results are doubtful; see the notes after them.", "values": {"magnetic_order": "ferromagnetic", "kind_of_order_is_decided_in_this_method": false, "net_moment_μB_per_formula_unit": 0.28, "magnetisation_T": 0.013, "site_moments_μB": {"Ca2": 0.03}, "spin_polarisation_at_fermi_level_percent": 4, "with_spin_orbit": {"net_spin_moment_μB_per_formula_unit": 0.22}, "without_it_on_the_same_k_points": {"net_spin_moment_μB_per_formula_unit": 0.22}}, "structure": {"cell": {"a": 9.519, "b": 4.141, "c": 12.856}, "sites": [["Ca", "2a", 0, 0, 0], ["Ca", "2b", 0.5, 0, 0.1526], ["Ca", "4c", 0.1726, 0, 0.737], ["Ca", "4c", 0.3005, 0, 0.4382], ["Ir", "2a", 0, 0, 0.3448], ["Zn", "2b", 0.5, 0, 0.833]], "relaxed_in": "r²SCAN", "starting_structure": "a calculated one from the Open Quantum Materials Database"}, "ground_state": {"method": "r²SCAN", "program": "dft", "energy_above_hull_meV_per_atom": 22}, "notes_on_the_results": {"notes": ["Its moments are too faint for the states to be ranked, so the kind of order isn't decided.", "DFT often gives a metal weak moments that the real one lacks, so this one's may not be real."]}}